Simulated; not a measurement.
{"formula": "MgZr6Bi2", "space_group": "P-62m", "property": "relaxed structure and formation energy", "method": {"name": "r²SCAN", "program": "dft", "known_error": "On compounds other than oxides and halides in our tests, it missed measured formation enthalpies by 0.06 eV per atom and volumes by 1.6% on average. Its competing phases and elements may have used any of our builds. Put on one zero, their energies agreed within 0.13 meV per atom in nine of ten, but about one magnetic run in fifty ended in another state."}, "notes": ["A learned potential took the relaxation's first steps, and DFT finished it. No distortion of lower symmetry was looked for, except any that an order of spins or orbitals brings, so the crystal may be unstable against one.", "The values with spin–orbit coupling rest on a further run, with no atom moved. All the others leave it out. In our tests on four compounds of Pb, formation energies lay 0.12 eV per atom below measured enthalpies on average without the coupling, and 0.03 below with it.", "The hull is built from a list of measured and predicted phases of these elements, in the same method. Most of those were relaxed by a learned potential and then loosely by DFT, which in a few left the potential's cell as it was.", "In our tests the cohesive energies of 22 transition metals missed by 0.4 eV per atom on average, and a compound carries its elements' errors in proportion.", "Without spin–orbit coupling, which lowers free atoms of Tl, Pb, Bi and Po, the cohesive energy is too high.", "The states at the Fermi level are averaged over about 0.1 eV.", "A label such as Zr1 counts that element's sites, in the structure's order.", "The formation energy is relative to hcp Mg, ω-Zr (lower in r²SCAN than its usual form) and rhombohedral Bi.", "Our list of phases has no other structure of this formula, so none was compared."], "values": {"formation_energy_eV_per_atom": -0.22, "energy_above_hull_meV_per_atom": 72, "cohesive_energy_eV_per_atom": 4.71, "band_gap_eV": 0.0, "states_at_fermi_level_per_eV_per_atom": 0.6, "unenhanced_sommerfeld_coefficient_mJ_per_K2_per_mol_of_atoms": 1.41, "density_g_per_cm3": 7.76, "volume_Å3_per_atom": 23.54, "magnetic_order": "none", "formation_energy_with_spin_orbit_eV_per_atom": -0.199, "band_gap_with_spin_orbit_eV": 0.0, "states_at_fermi_level_with_spin_orbit_per_eV_per_atom": 0.6, "dimensions_of_bonding": 3, "is_polar": false, "nearest_neighbours_Å": {"Mg–Zr": 2.77, "Zr–Bi": 3.01}, "neighbours": {"Mg": "9 Zr (6 at 2.77 and 3 at 3.15 Å) [tricapped trigonal prism]", "Zr1": "4 Bi at 3.11 Å, 1 Mg at 3.15 Å and 6 Zr (4 at 3.40 and 2 at 3.41 Å)", "Zr2": "2 Mg at 2.77 Å, 2 Bi at 3.01 Å and 8 Zr (2 at 3.31, 4 at 3.40 and 2 at 3.41 Å)", "Bi": "9 Zr (3 at 3.01 and 6 at 3.11 Å)"}, "lowest_mixture_of_other_formulas": [{"formula": "Zr3Bi", "space_group": "I-4", "share_of_atoms": 0.741, "formation_energy_eV_per_atom": -0.324, "structure_is_from": "the Materials Project"}, {"formula": "MgZr", "space_group": "P4/nmm", "share_of_atoms": 0.148, "formation_energy_eV_per_atom": -0.023, "structure_is_from": "OQMD"}, {"formula": "MgZrBi", "space_group": "P4/nmm", "share_of_atoms": 0.111, "formation_energy_eV_per_atom": -0.441, "structure_is_from": "Alexandria"}], "energy_above_that_mixture_meV_per_atom": 72}, "structure": {"cell": {"a": 7.816, "c": 4.004}, "sites": [["Mg", "1a", 0, 0, 0], ["Zr", "3f", 0.4029, 0, 0], ["Zr", "3g", 0.7553, 0, 0.5], ["Bi", "2d", "1/3", "2/3", 0.5]], "relaxed_in": "r²SCAN", "before_relaxation": {"source": "a calculated one from the Open Quantum Materials Database", "space_group": "P-62m", "cell": {"a": 7.855, "c": 3.96}, "sites": [["Mg", "1a", 0, 0, 0], ["Zr", "3f", 0.4017, 0, 0], ["Zr", "3g", 0.7532, 0, 0.5], ["Bi", "2d", "1/3", "2/3", 0.5]]}}, "notes_on_the_results": {"notes": ["No lower state came from starting with parallel or opposed spins."]}, "run_times": {"relaxation_and_ground_state": ["The learned potential PET-MAD, first guess at the structure, which DFT may not use (9 atoms): 11 s on 4 vCPUs (AMD EPYC).", "r²SCAN single point, 10 runs (9 atoms): from 9 s (225 k-points, light settings) to 24 s (225 k-points, spin-polarised, light settings) on 4 vCPUs (AMD EPYC), summing to 2.7 min.", "r²SCAN single point, 4 runs (18 atoms, spin-polarised, light settings): from 18 s (5×5×5 k-mesh) to 34 s (180 k-points) on 16 vCPUs (AMD EPYC), summing to 1.9 min.", "r²SCAN relaxation (9 atoms, 225 k-points, 6 steps): 27 s on 4 vCPUs (AMD EPYC).", "r²SCAN single point with band energies (9 atoms, 250 k-points, bands at 120 k-points): 14 s on 16 vCPUs (AMD EPYC).", "r²SCAN single point with density of states (9 atoms, 112 k-points, 896-point k-mesh for the density of states): 18 s on 4 vCPUs (AMD EPYC).", "r²SCAN+SOC single point with density of states (9 atoms, 112 k-points, 896-point k-mesh for the density of states): 28 s on 16 vCPUs (AMD EPYC).", "Together these used 55 vCPU-minutes."]}}